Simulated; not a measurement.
{"formula": "AgAuZn4", "space_group": "C2/m", "property": "plasma frequency and Fermi velocity", "method": {"name": "r²SCAN", "program": "The DFT code and BoltzTraP2 26.3.1", "known_error": "In our tests on 28 metals, its plasma frequencies missed the measured ones by 13% in the median and were mostly too high, most of all in the magnets Fe and FeSn, at 1.7 and 2.6 times the measured."}, "notes": ["BoltzTraP2 interpolated the bands from 614 irreducible k-points. The sums over the Fermi surface are at 300 K, without spin–orbit coupling. The plasma frequency is Drude's, unscreened. All electrons are taken to have one mean free path λ, which isn't calculated. Correlations that make electrons heavier are left out."], "caution": "The crystal's structure or ground state is in some doubt; see the notes after the results.", "structure": {"cell": {"a": 11.264, "b": 2.888, "c": 5.77, "beta": 104.86}, "sites": [["Ag", "2a", 0, 0, 0], ["Au", "2c", 0, 0, 0.5], ["Zn", "4i", 0.3267, 0, 0.1651], ["Zn", "4i", 0.329, 0, 0.6626]], "relaxed_in": "r²SCAN", "starting_structure": "a calculated one from the Alexandria database"}, "values": {"plasma_frequency_eV": 8.39, "rms_fermi_velocity_1e5_m_per_s": 14.1, "resistivity_times_mean_free_path_1e-16_ohm_m2": 10.2, "lowest_plasma_frequency_eV": 8.15, "highest_plasma_frequency_eV": 8.52, "resistivity_times_mean_free_path_along_best_axis_1e-16_ohm_m2": 9.89, "resistivity_times_mean_free_path_along_worst_axis_1e-16_ohm_m2": 10.6}, "ground_state": {"method": "r²SCAN", "program": "dft", "energy_above_hull_meV_per_atom": 64, "magnetic_order": "none"}, "notes_on_the_results": {"notes": ["The plasma frequency is 8.52 eV at 13° from the normal to the ab plane, 8.49 at 13° from a and 8.15 along b, with a root mean square of 8.39. On their own k-mesh, these sums have 0.20 states per eV and atom at the Fermi level.", "The resistivity times λ is 9.89 × 10⁻¹⁶ Ω m² at 2° from the normal to the ab plane, 10.0 at 2° from a and 10.6 along b, with a harmonic mean of 10.2.", "The remaining notes are on the crystal's structure and ground state.", "Started from a learned potential's guess instead, DFT relaxes the crystal into another form, with space group C2/m and 15.06 Å³ per atom, which is 21 meV per atom lower, and which the energy above the hull doesn't count."]}, "run_times": {"this_property": ["r²SCAN single point with band energies (6 atoms, 525 k-points, bands at 239 k-points): 32 s on 4 vCPUs (Intel Xeon).", "r²SCAN single point with band energies, 2 runs (6 atoms, 525 k-points): 12 s (bands at 320 k-points) and 15 s (bands at 614 k-points) on 16 vCPUs (Intel Xeon).", "BoltzTraP2, band interpolation and Boltzmann transport, 2 runs (6 atoms, 3 bands): 7 s (239 irreducible k-points) and 9 s (614 irreducible k-points) on 4 vCPUs (AMD EPYC).", "Together these used 10 vCPU-minutes."]}}